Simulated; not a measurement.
{"formula": "Ni4Cu4Ga", "space_group": "I4/mmm", "property": "magnetic ground state among collinear orders", "method": {"name": "r²SCAN", "program": "dft", "known_error": "On metals of V to Ni other than oxides and halides in our tests, it told rightly whether a magnet has a net moment or is an antiferromagnet in 82 of 96, made strong magnets' net moments 14% too large on average, and gave moments to 13 of 22 that have no magnetic order. Its competing phases and elements may have used any of our builds. Put on one zero, their energies agreed within 0.13 meV per atom in nine of ten, but about one magnetic run in fifty ended in another state."}, "notes": ["The moments are spins alone, and a site's is that within a sphere whose radius is about 0.4 of its atom's shortest bond.", "Plain r²SCAN's moments in the antiferromagnetic metals that we tested were about right where the measured ones are large, but 1 to 2 μB too high where those are about 2 μB or less. Plain r²SCAN also gives moments, small or large, to many metals that have no magnetic order."], "caution": "Some of these results are doubtful; see the notes after them.", "values": {"magnetic_order": "antiferromagnetic", "kind_of_order_is_decided_in_this_method": false, "net_moment_μB_per_formula_unit": 0.0, "site_moments_μB": {"Ni": [0.29, -0.29]}, "list_of_orders": [{"order": "the ground state's order (spins opposed in all of the Ni–Ni pairs at 3.54 Å)", "energy_meV_per_magnetic_atom": -2.0}, {"order": "no moments", "energy_meV_per_magnetic_atom": 0}]}, "structure": {"cell": {"a": 7.449, "c": 3.623}, "sites": [["Ni", "8i", 0.3372, 0, 0], ["Cu", "8h", 0.331, 0.331, 0], ["Ga", "2a", 0, 0, 0]], "relaxed_in": "r²SCAN", "starting_structure": "a calculated one from the Alexandria database"}, "ground_state": {"method": "r²SCAN", "program": "dft", "energy_above_hull_meV_per_atom": 65}, "notes_on_the_results": {"notes": ["By their coarse meshes of k-points, the list's energies can be several meV off.", "The magnetic order is undecided, since the lowest states are too close to rank with confidence. The values are for one of them. Spins are parallel out to 2.49 Å, and opposed in all of the Ni–Ni pairs at 3.55 Å and in none at 3.62 Å. The spins form (100) layers 1.3 Å apart, three up and three down. Only some starts reach its moments, and DFT often gives such a metal moments that the real one lacks, so this one's may not be real.", "This is the lowest state found from 14 collinear starts. The list's distances and energies, per Ni, are from rougher runs with fewer k-points, on the structure relaxed from parallel spins. With the two compared states relaxed and with the full k-points, this state lies 1.4 meV per Ni below the state without moments."]}}